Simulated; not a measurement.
{"formula": "Na3Tl3HgBr8", "space_group": "R-3m", "property": "spin–orbit splittings at the band edges", "method": {"name": "r²SCAN with spin–orbit coupling", "program": "dft", "known_error": "In our tests on 11 semiconductors with no atom heavier than tellurium, r²SCAN's split-off energies were typically 5% under the measured ones (in Carrier and Wei, arXiv:cond-mat/0403409), while its gaps are usually too narrow, and its spin splittings have had only one test against measurement (Sakano et al., arXiv:1205.3005)."}, "notes": ["The bands, and so the gap, were made self-consistent with spin–orbit coupling, with no atom moved.", "The crystal has an inversion, which with time reversal keeps every level twofold, so no band's spins are split.", "Coordinates of k are in the reciprocal axes of the conventional cell.", "The remaining notes are on the crystal's structure and ground state.", "Without spin–orbit coupling, the gap in r²SCAN+rVV10 of a halide of Tl or Pb is typically about 10% too narrow."], "values": {"r²SCAN_gap_without_the_coupling_eV": 2.11, "r²SCAN_gap_with_the_coupling_eV": 2.08, "valence_top_at": "zone-boundary point k = (0, 0, 1.5)", "conduction_bottom_at": "Γ", "valence_spin_splitting_meV": 0, "valence_spin_splitting_coefficient_α_eV_Å": 0, "conduction_spin_splitting_meV": 0, "conduction_spin_splitting_coefficient_α_eV_Å": 0}, "structure": {"cell": {"a": 8.478, "c": 23.019}, "sites": [["Na", "9d", 0.5, 0, 0.5], ["Tl", "9e", 0.5, 0, 0], ["Hg", "3b", 0, 0, 0.5], ["Br", "6c", 0, 0, 0.238], ["Br", "18h", 0.1609, 0.8391, 0.5692]], "relaxed_in": "r²SCAN+rVV10", "starting_structure": "a calculated one from the Alexandria database"}, "ground_state": {"method": "r²SCAN+rVV10", "program": "dft", "energy_above_hull_meV_per_atom": 47, "magnetic_order": "none"}, "notes_on_the_results": {"notes": ["Without the coupling, neither edge is a threefold level that lies clear of the other bands, so no split-off energy is given."]}, "run_times": {"this_property": ["r²SCAN single point, 2 runs (15 atoms): 12 s (25 k-points) and 14 s (108 k-points) on 4 vCPUs (Intel Xeon).", "r²SCAN single point with band energies (15 atoms, 25 k-points, bands at 36 k-points): 9 s on 16 vCPUs (Intel Xeon).", "r²SCAN single point with band energies (15 atoms, 25 k-points, bands at 24 k-points): 24 s on 4 vCPUs (Intel Xeon).", "r²SCAN+SOC single point with band energies (15 atoms, 25 k-points, with a search for the band edges over many further k-points): 46 s on 16 vCPUs (Intel Xeon).", "Together these used 18 vCPU-minutes."]}}